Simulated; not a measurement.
{"formula": "Cs3Cu2MnCl9", "space_group": "P-3m1", "property": "magnetic ground state among collinear orders", "method": {"name": "r²SCAN+U+rVV10 (U = 3 eV on Cu and 1.7 eV on Mn)", "program": "dft", "known_error": "On oxides and halides with a U in our tests, it told rightly whether a magnet has a net moment or is an antiferromagnet in 158 of 184, missed measured ordered moments by 0.3 μB on average, and gave an order to 10 of 11 that really have none. Its competing phases and elements may have used any of our builds. Put on one zero, their energies agreed within 0.13 meV per atom in nine of ten, but about one magnetic run in fifty ended in another state."}, "notes": ["The moments are spins alone, and a site's is that within a sphere whose radius is about 0.4 of its atom's shortest bond.", "A label such as Cl1 counts that element's sites, in the structure's order.", "The polarisation is averaged over about 0.1 eV."], "caution": "Some of these results are doubtful; see the notes after them.", "values": {"magnetic_order": "ferrimagnetic", "kind_of_order_is_decided_in_this_method": true, "net_moment_μB_per_formula_unit": 3.0, "magnetisation_T": 0.096, "site_moments_μB": {"Cu": -0.42, "Mn": 4.25, "Cl1": -0.12, "Cl2": -0.05}, "spin_polarisation_at_fermi_level_percent": 100, "whole_band_gap_of_the_insulating_spin_eV": 4.06, "list_of_orders": [{"order": "parallel spins on Mn with Cu opposed", "energy_meV_per_magnetic_atom": 0}, {"order": "spins opposed in none of the Mn–Mn pairs at 7.00 Å and half at 8.58 Å", "energy_meV_per_magnetic_atom": 38}, {"order": "spins opposed in none of the Mn–Mn pairs at 7.00 Å and all at 8.58 Å (0.3 μB on Cu)", "energy_meV_per_magnetic_atom": 103}, {"order": "spins opposed in 2/3 of the Mn–Mn pairs at 7.00 Å and none at 8.58 Å (0.3 μB on Cu)", "energy_meV_per_magnetic_atom": 147}]}, "structure": {"cell": {"a": 7.004, "c": 8.58}, "sites": [["Cs", "1a", 0, 0, 0], ["Cs", "2d", "1/3", "2/3", 0.3306], ["Cu", "2d", "1/3", "2/3", 0.8409], ["Mn", "1b", 0, 0, 0.5], ["Cl", "3e", 0.5, 0, 0], ["Cl", "6i", 0.1674, 0.8326, 0.6669]], "relaxed_in": "r²SCAN+U+rVV10 (U = 3 eV on Cu and 1.7 eV on Mn)", "starting_structure": "a calculated one from the Alexandria database"}, "ground_state": {"method": "r²SCAN+U+rVV10", "program": "dft", "energy_above_hull_meV_per_atom": 41}, "notes_on_the_results": {"notes": ["By their coarse meshes of k-points, the list's energies can be several meV off.", "The crystal's relaxation moved far from the starting structure.", "The pairs that Cl bridges at over 140° are Cu–Cl–Cu at 4.88 Å (180°), all parallel; and Cu–Cl–Mn at 4.99 Å (179°), all opposed.", "This is the lowest state found from 15 collinear starts. The list's distances and energies, per Mn, are from rougher runs with fewer k-points, on the structure relaxed from parallel spins. With the full k-points, and relaxed only where that promised a gain, the best other state of short period whose large spins aren't parallel (spins opposed in none of the pairs at 7.00 Å and all at 8.58 Å) lies 92 meV per Mn higher. An order that turns over less often, as with two layers up and two down, or unevenly, as with one spin in four, lies closer to parallel spins, at +40 meV per Mn with the full k-points, but isn't counted as the best other state. The list leaves out further states, from +147 up.", "The electrons with a U may settle in several states, and this is the lowest that a search found in this cell.", "The ground state's Fermi level lies about 1.0 eV below a gap of about 2.3 eV, with 2 holes between them for every 15 atoms. It is a half-metal, with its gap in the minority spin.", "The crystal comes out as a metal with its U, which suits insulators: a U favours moments, and an order of charges or orbitals that would open a gap can be missed."]}}